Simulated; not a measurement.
{"formula": "Nb2C", "space_group": "Pnma", "property": "relaxed structure and ground state", "method": {"name": "vdW-DF-cx", "program": "VASP 6.6.1", "in_general": "The crystal is relaxed with density functional theory in VASP, a plane-wave PAW code, using vdW-DF-cx, a nonlocal van der Waals functional, with spin. DFT starts from a learned potential's guess (PET-MAD or PET-OMat) where that lies near the starting structure, and from the starting structure too where the guess goes far. A few collinear magnetic orders are tried wherever a moment survives, and the relaxation keeps the starting symmetry unless such an order lowers it. All this is at 0 K, for perfectly ordered crystals, without zero-point energy, spin–orbit coupling or a Hubbard U. VASP gives the energies, forces and stresses, and our own optimiser moves the atoms and the cell, with the stress corrected for the finite cutoff.", "caveats": ["This is the form with its C ordered in Pnma. Other orderings have been reported."]}, "structure": {"cell": {"a": 10.902, "b": 3.078, "c": 4.952}, "sites": [["Nb", "4c", 0.0454, 0.25, 0.247], ["Nb", "4c", 0.2037, 0.25, 0.7343], ["C", "4c", 0.3754, 0.25, 0.4906]], "relaxed_in": "vdW-DF-cx", "starting_structure": "a calculated one from the Materials Project", "before_relaxation": {"space_group": "Pnma", "cell": {"a": 11.036, "b": 3.106, "c": 4.992}, "sites": [["Nb", "4c", 0.0463, 0.25, 0.2464], ["Nb", "4c", 0.203, 0.25, 0.7335], ["C", "4c", 0.3755, 0.25, 0.4896]]}}, "values": {"volume_Å3_per_atom": 13.84, "density_g_per_cm3": 7.91, "formation_energy_eV_per_atom": -0.571, "band_gap_eV": 0.0, "magnetic_order": "none"}, "notes_on_the_results": {"notes": ["Relaxed Nb₂C: space group Pnma, 12 atoms in the primitive cell, 13.84 Å³ per atom, 7.91 g/cm³", "Neighbours: Nb1 has 3 C (2 at 2.17 and 1 at 2.20 Å) and 12 Nb at 2.97 to 3.14 Å. Nb2 has 3 C (2 at 2.17 and 1 at 2.23 Å) and 12 Nb at 2.97 to 3.14 Å. C has 6 Nb (4 at 2.17, 1 at 2.20 and 1 at 2.23 Å) [CNb₆ octahedron].", "Formation energy: −0.571 eV per atom, from bcc Nb (space group Im-3m) and graphite (space group P6_3/mmc).", "Magnetism: no moments. No lower state came from starting with parallel spins.", "Band gap (vdW-DF-cx): none, as the valence and conduction bands overlap, by at least 0.62 eV. The density of states at the Fermi level, averaged over about 0.1 eV, is 0.27 per eV per atom."]}, "run_times": {"this_calculation": ["VASP, vdW-DF-cx single point, 4 runs (12 atoms): from 81 s (140 k-points, light settings) to 2.7 min (288 k-points) on 16 vCPUs (AMD EPYC), summing to 8.3 min.", "The learned potential PET-OMat, finite-difference Hessian to precondition DFT's relaxation, 2 runs (12 atoms): 8 s each on 4 vCPUs (Intel Xeon).", "VASP, vdW-DF-cx relaxation, 2 runs (12 atoms): 6.3 min (112 k-points, 5 steps) and 8.1 min (288 k-points, 3 steps) on 16 vCPUs.", "VASP, vdW-DF-cx single point with band energies (12 atoms, 264 k-points, bands at 621 k-points): 12 min on 16 vCPUs (AMD EPYC).", "Together these used 9.4 vCPU-hours."]}}